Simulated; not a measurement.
{"formula": "FeNp2N3", "space_group": "Immm", "property": "optical response and colour of a metal", "method": {"name": "r²SCAN", "program": "dft", "known_error": "In our tests on 21 metals, its reflectance near 633 nm missed the measured one by 4 percentage points in the median, but by 19 to 28 in copper, TiN and AuAl₂, and in an earlier test by 38 in VN."}, "notes": ["The spectrum is that of independent particles, without local fields or spin–orbit coupling. The free electrons' damping isn't calculated, but taken as 0.1 eV. The transitions between bands are smeared by 0.1 eV, and their lifetimes, which would smooth peaks and dips, are left out.", "A reflectance is a flat surface's at normal incidence, and the colour is that of its mirror reflection in daylight. They and ε are means over polarisations. The film is free-standing and has that mean ε, and the sunlight is AM1.5G. The sphere is far smaller than the wavelength, and a value for a range is a mean over photon energy. The dip is the lowest clear local minimum from 390 to 750 nm, and its place is only rough.", "These are the figures of the magnetic order that is given, and can change much with that order. The plasma energy and colour can be far off if the moments are false. Correlation, which makes the electrons of a narrow f band heavier, is left out, so the real plasma energies are probably lower. r²SCAN misplaces the f levels of Np, so the transitions from or to them are unreliable.", "The lowest plasmon is taken as the first energy at which ε₁ rises through zero with an ε₂ under 2, or under 5 if that zero is sharp. The strongest peak of energy loss can lie far higher. Over 8 eV ε₁ often grazes zero, so the plasmon can be many eV wide, and another zero could have counted. Its energy hasn't been tested against measurement.", "The remaining notes are on the crystal's structure and ground state.", "A partly filled 5f shell has several states in r²SCAN, and a calculation can end in one that is up to 0.1 eV per atom above the lowest, with another gap and another ranking of the magnetic orders. In our tests, r²SCAN's volumes for metals with moments on uranium, plutonium or americium ran from 6% too small to 15% too large.", "The ground state's moments on neptunium are the spins alone, without the orbital moments that spin–orbit coupling brings. The real moments on neptunium, and their order, may be quite different, and in many such metals they vanish.", "DFT can miss strong correlation in the 5f bands of neptunium, so the real states at the Fermi level may be quite different.", "r²SCAN can give a metal moments that are too large, or that the real one lacks, and can choose the wrong order.", "r²SCAN puts the magnetic metals Cr, Fe and Co too low in energy beside many of their compounds, so this crystal's energy above the hull may be too high."], "structure": {"cell": {"a": 3.406, "b": 3.74, "c": 12.194}, "sites": [["Fe", "2a", 0, 0, 0], ["Np", "4i", 0, 0, 0.3553], ["N", "2d", 0.5, 0, 0.5], ["N", "4i", 0, 0, 0.1653]], "relaxed_in": "r²SCAN", "starting_structure": "a guess, made by putting other elements into another crystal's structure, and relaxing or resizing it with learned potentials"}, "values": {"unscreened_plasma_energy_of_free_electrons_eV": 2.91, "least_unscreened_plasma_energy_over_polarisations_eV": 2.27, "polarisation_of_plasmon_and_onset": "along b", "lowest_plasmon_eV": 14.04, "interband_onset_eV": null, "reflectance_percent": {"450 nm": 32, "550 nm": 34, "633 nm": 37, "650 nm": 38}, "permittivity_at_633_nm": {"ε1": 2.7, "ε2": 8.9}, "dip_in_reflectance": {"wavelength_nm": 570, "reflectance_percent": 33}, "interband_ε2": {"0.5 eV": 30, "0.75 eV": 21, "1 eV": 19, "1.25 eV": 17, "1.5 eV": 16, "2 eV": 8.5, "3 eV": 7.4, "5 eV": 8.4}, "colour_CIELAB": {"L*": 65, "a*": -2, "b*": 3, "C*": 3}, "sunlight_absorbed_by_an_opaque_piece_percent": 56, "daylight_through_a_10_nm_film_percent": 44, "width_of_hyperbolic_range_eV": 0.0, "absorption_of_a_small_sphere_in_water_um2_per_um3": {"400 to 700 nm": 18, "700 to 1350 nm": 8.1}, "mean_interband_ε2_from_800_to_2500_nm": 20}, "ground_state": {"method": "r²SCAN", "program": "dft", "energy_above_hull_meV_per_atom": 32, "magnetic_order": "ferrimagnetic"}, "notes_on_the_results": {"notes": ["The free electrons' plasma energy is 2.91 eV (2.3 along a, 3.9 along b and 2.3 along c). The plasmon is given for light polarised along b, where the crystal conducts best. That polarisation's ε₁ first rises through zero at 2.03 eV, but with an ε₂ of 6.9 that is too damped to count as a plasmon. The lowest zero that is sharp, or has little loss, is the plasmon at 14.04 eV.", "Up to 8 eV, the mean ε₂ of the transitions between bands has a local peak of 9.7 at 4.8 eV. For light polarised along b, the ε₂ of the transitions between bands is already over 1 at 0.3 eV, the lowest energy that is looked at, so no onset is given. A clear window, in which it stays under 1 just above the plasmon, is looked for only where the plasmon lies under 5 eV.", "At 633 nm, by axis, ε is 3.4 + 8.2i along a, −0.84 + 7.9i along b and 5.5 + 11i along c. Depending on the polarisation, it reflects 33% along a, 41% along b and 37% along c, a contrast of 8 points.", "Between 0.5 and 5 eV, a small sphere of it in water absorbs with its most prominent peak at 2.00 eV, where its cross-section for each volume is 17 μm² per μm³ and ε is −0.38 + 7.3i for the polarisation that absorbs most. By 5 eV that cross-section has risen further, to 40. The sphere's plasmon needs ε₁ near −3.5 and a small ε₂.", "From 0.47 eV to 2.02 eV, ε₁ is negative for one polarisation and positive for another, and that is the widest of several such stretches. But to count as hyperbolic it has to be larger in size than ε₂ in both, and no such range is 0.05 eV wide. Within that stretch it comes nearest at 0.80 eV, where ε is 9.0 + 23i along a, −12 + 23i along b and 3.0 + 19i along c."]}, "run_times": {"this_property": ["r²SCAN single point with independent-particle optics (6 atoms, 1,125 k-points, 55 empty bands, k·p interpolation between the k-points, spin-polarised): 36 min on 4 vCPUs (AMD EPYC)."]}}